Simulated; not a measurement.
{"formula": "Au6SnSb", "space_group": "I4/mmm", "property": "Mössbauer parameters", "of": {"nucleus": "119Sn"}, "method": {"name": "r²SCAN", "program": "dft", "known_error": "In our tests its isomer shifts missed 27 measured ones by 0.12 mm/s on average, and its splittings were typically a quarter off, and too large for tin(II)."}, "notes": ["The parameters are for atoms at rest. Velocities are for the γ ray of 23.87 keV. The splitting has the sign of eQVzz, for the excited level's tabulated quadrupole moment Q of −132 mb (Stone, IAEA, INDC(NDS)-0833, 2021).", "The isomer shift is against CaSnO₃ or SnO₂, from the density at the nucleus by a straight line that is fitted to the measured shifts of 27 sites. How well it ranks similar crystals hasn't been tested.", "Spin–orbit coupling is left out, which can move the gradients at and beside Au, Sn and Sb. In our tests it moved some heavy elements' by next to nothing, and Bi's in Bi₂Se₃ by over half."], "values": {"sites": {"Sn": {"isomer_shift_mm_per_s": 2.46, "quadrupole_splitting_mm_per_s": 1.31, "Vzz_1e21_V_per_m2": -15.8, "asymmetry": 0.01, "Vzz_axis": "along c (towards a neighbouring Au)"}}}, "structure": {"cell": {"a": 5.256, "c": 11.302}, "sites": [["Au", "4e", 0, 0, 0.2476], ["Au", "8g", 0, 0.5, 0.1276], ["Sn", "2a", 0, 0, 0], ["Sb", "2b", 0, 0, 0.5]], "relaxed_in": "r²SCAN", "starting_structure": "a calculated one from the Alexandria database"}, "ground_state": {"method": "r²SCAN", "program": "dft", "energy_above_hull_meV_per_atom": 75, "magnetic_order": "none"}, "notes_on_the_results": {"notes": ["By Löwdin's projections, Sn's valence shell holds 1.73 s and 2.69 p electrons, of which the p orbital along the axis of Vzz holds 1.04 electrons, and the two across it 0.82 each on average. These counts move charge from anions to cations, so they compare only between sites with like neighbours, and to about 0.03 electron. In our tests such counts followed large changes of a gradient, but not always those of about 10%. In a few test crystals an s electron was worth about +3.6 mm/s of shift, and a p electron −0.4.", "The remaining notes are on the crystal's structure and ground state.", "The crystal's relaxation began in space group Fmmm with 8 atoms in the primitive cell, and ended within 0.03 Å of the higher symmetry of space group I4/mmm."]}, "run_times": {"this_property": ["r²SCAN single point with electric field gradients, 2 runs (8 atoms): 8 s (1,152 k-points) and 21 s (2,592 k-points) on 16 vCPUs (AMD EPYC).", "r²SCAN single point (8 atoms, 600 k-points): 39 s on 4 vCPUs (AMD EPYC).", "Together these used 10 vCPU-minutes."]}}